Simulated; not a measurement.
{"formula": "RaSrO2", "space_group": "R-3m", "property": "relaxed structure and formation energy", "method": {"name": "r²SCAN", "program": "dft", "known_error": "On oxides and halides in our tests, it missed measured formation enthalpies by 0.07 eV per atom and volumes by 1% on average."}, "notes": ["A learned potential took the relaxation's first steps, and DFT finished it. No distortion of lower symmetry was looked for, except any that an order of spins or orbitals brings, so the crystal may be unstable against one.", "The values with spin–orbit coupling rest on a further run, with no atom moved. All the others leave it out.", "The hull is built from a list of measured and predicted phases of these elements, in the same method. Most of those were relaxed by a learned potential and then loosely by DFT, which in a few left the potential's cell as it was.", "The formation energy is relative to bcc Ra, fcc Sr (ferromagnetic in r²SCAN, unlike the real metal; the moments lower that metal by about 8 meV per Sr atom) and O₂ molecules.", "Nearly all the compounds of Ra from which the hull is built are copies of like elements' compounds, so a missing competing phase is likelier than usual.", "Radium has no stable isotope, so this crystal is radioactive.", "The gap in r²SCAN is typically 20 to 30% too narrow, by our tests.", "With spin–orbit coupling a gap in r²SCAN is usually too narrow, so it needn't be nearer the real one than the gap without."], "values": {"formation_energy_eV_per_atom": -2.702, "energy_above_hull_meV_per_atom": 49, "cohesive_energy_eV_per_atom": 4.94, "band_gap_eV": 2.92, "gap_is_direct": true, "least_direct_gap_eV": 2.92, "density_g_per_cm3": 7.11, "volume_Å3_per_atom": 20.18, "magnetic_order": "none", "formation_energy_with_spin_orbit_eV_per_atom": -2.706, "band_gap_with_spin_orbit_eV": 2.8, "least_direct_gap_with_spin_orbit_eV": 2.8, "dimensions_of_bonding": 3, "is_polar": false, "nearest_neighbours_Å": {"Sr–O": 2.64, "Ra–O": 2.81}, "neighbours": {"Ra": "6 O at 2.81 Å [RaO₆ octahedron, angles 86 to 94°]", "Sr": "6 O at 2.64 Å [SrO₆ octahedron, angles 87 to 93°]", "O": "3 Sr at 2.64 Å and 3 Ra at 2.81 Å"}, "shortest_distances_of_other_pairs_Å": {"Ra–Ra": 3.83, "Sr–Sr": 3.83, "Ra–Sr": 3.87}, "lowest_mixture_of_other_formulas": [{"formula": "RaO", "space_group": "Fm-3m", "share_of_atoms": 0.5, "formation_energy_eV_per_atom": -2.527, "structure_is_by_analogy": true}, {"formula": "SrO", "space_group": "Fm-3m", "share_of_atoms": 0.5, "formation_energy_eV_per_atom": -2.976, "structure_is_from": "the Materials Project"}], "energy_above_that_mixture_meV_per_atom": 49}, "structure": {"cell": {"a": 3.834, "c": 19.02}, "sites": [["Ra", "3a", 0, 0, 0], ["Sr", "3b", 0, 0, 0.5], ["O", "6c", 0, 0, 0.2424]], "relaxed_in": "r²SCAN", "before_relaxation": {"source": "a guess, made by putting other elements into another crystal's structure, with its cell estimated from like compounds, by learned potentials and a fit to DFT's volumes", "space_group": "R-3m", "cell": {"a": 3.845, "c": 18.91}, "sites": [["Ra", "3a", 0, 0, 0], ["Sr", "3b", 0, 0, 0.5], ["O", "6c", 0, 0, 0.2423]]}}, "notes_on_the_results": {"notes": ["Through its 6 O, Ra shares edges with 6 Ra and 6 Sr, and corners with 6 Sr. Through its 6 O, Sr shares edges with 6 Ra and 6 Sr, and corners with 6 Ra.", "Another structure of this formula, one built by analogy with a form of BaSrO₂, in space group P4/mmm, lies 58 meV per atom above the crystal.", "The relaxed crystal is itself among the listed phases, one built by analogy with a form of BaSrO₂.", "No moments survive from a start with parallel spins.", "The band gap is direct, at the zone-boundary point k = (0, 0.5, 1). Here k is in the reciprocal axes of the conventional cell."]}, "run_times": {"relaxation_and_ground_state": ["The learned potential PET-MAD, first guess at the structure, which DFT may not use (4 atoms): 12 s on 4 vCPUs (AMD EPYC).", "r²SCAN single point, 3 runs (4 atoms): from 3 s (75 k-points) to 12 s (108 k-points, spin-polarised) on 4 vCPUs (Intel Xeon), summing to 22 s.", "r²SCAN relaxation (4 atoms, 108 k-points, 5 steps): 13 s on 4 vCPUs (Intel Xeon).", "r²SCAN single point with band energies, 2 runs (4 atoms, 108 k-points): 3 s (bands at 5 k-points) and 6 s (bands at 88 k-points) on 4 vCPUs (Intel Xeon).", "r²SCAN+SOC single point with band energies, 2 runs (4 atoms, 75 k-points): 10 s (bands at 9 k-points) and 66 s (with a search for the band edges over many further k-points) on 4 vCPUs (Intel Xeon).", "Together these used 8.8 vCPU-minutes."]}}